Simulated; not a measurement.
{"formula": "Hg3AsS4Cl", "space_group": "P6_3mc", "property": "Seebeck coefficient against doping and temperature", "of": {"carriers": "electrons"}, "method": {"name": "Boltzmann equation at a constant relaxation time, on r²SCAN's bands with spin–orbit coupling", "program": "The DFT code and BoltzTraP2 26.3.1", "known_error": "In our only tests with gaps over 1 eV in r²SCAN, on three oxides and TiCoSb, whose gaps reach 2.2 eV, it fell short of all 14 measured coefficients, typically by a third. Our checks add no k-points between the lines that a note describes, so a value can occasionally be off by several times what they show, above all where many bands cross near an edge, as in a supercell."}, "notes": ["Each mass is that of one parabolic band with as many electrons and the same conductivity or Seebeck coefficient.", "The values without an axis are for grains of all orientations side by side.", "While one sign of carrier conducts, the coefficient depends on how the relaxation time changes with energy, and not on its length. The second set of values has scattering in proportion to the density of states, which in doped crystals missed measurements by more, nearly always falling short, and sometimes had the wrong sign.", "The highest power factor is sought among the dopings of 10¹⁷ to 10²¹ per cm³ that give the coefficient the carriers' own sign, and leave the Fermi level within 0.5 eV of the gap.", "Doping only moves the Fermi level in the static crystal's bands, which is crude at 10²¹ per cm³. Phonon drag and polarons are left out, and whether the crystal can be so doped or so heated isn't calculated.", "The remaining notes are on the crystal's structure and ground state.", "The gap in r²SCAN is typically 20 to 30% too narrow, by our tests."], "caution": "The crystal's structure or ground state is in some doubt; see the notes after the results.", "structure": {"cell": {"a": 7.511, "c": 9.263}, "sites": [["Hg", "6c", 0.4967, 0.5033, 0], ["As", "2a", 0, 0, 0.0166], ["S", "2b", "1/3", "2/3", 0.1349], ["S", "6c", 0.1487, 0.8513, 0.3853], ["Cl", "2b", "1/3", "2/3", 0.7115]], "relaxed_in": "r²SCAN", "starting_structure": "a measured one from the Crystallography Open Database"}, "values": {"net_doping_per_cm3": [1e+18, 1e+19, 1e+20, 1e+21], "seebeck_coefficient_microvolt_per_K": {"300 K": [-435, -240, -74, null], "600 K": [-511, -314, -129, null], "900 K": [-557, -359, -169, -49]}, "seebeck_coefficient_with_scattering_by_density_of_states_microvolt_per_K": {"300 K": [-403, -211, -53, null], "600 K": [-478, -281, -97, null], "900 K": [-518, -320, -129, 11]}, "seebeck_coefficient_by_axis_microvolt_per_K": {"a": {"300 K": [-435, -240, -71, null], "600 K": [-508, -311, -125, null], "900 K": [-552, -355, -164, -45]}, "c": {"300 K": [null, null, null, null], "600 K": [null, null, null, null], "900 K": [null, null, null, -63]}}, "conductivity_over_relaxation_time_1e18_per_ohm_m_s": {"300 K": [0.074, 0.73, 6.6, null], "600 K": [0.067, 0.67, 6.2, null], "900 K": [0.061, 0.61, 5.7, 33]}, "conductivity_over_relaxation_time_by_axis_1e18_per_ohm_m_s": {"a": {"300 K": [0.1, 1.0, 8.9, null], "600 K": [0.091, 0.9, 8.2, null], "900 K": [0.082, 0.81, 7.5, 40]}, "c": {"300 K": [null, null, null, null], "600 K": [null, null, null, null], "900 K": [null, null, null, 20]}}, "undoped_seebeck_coefficient_microvolt_per_K": {"900 K": -663}, "undoped_seebeck_coefficient_with_scattering_by_density_of_states_microvolt_per_K": {"900 K": -966}, "undoped_seebeck_coefficient_by_axis_microvolt_per_K": {"a": {"900 K": -966}, "c": {"900 K": null}}, "undoped_conductivity_over_relaxation_time_1e18_per_ohm_m_s": {"900 K": 0.00023}, "undoped_conductivity_over_relaxation_time_by_axis_1e18_per_ohm_m_s": {"a": {"900 K": 0.00026}, "c": {"900 K": 0.00016}}, "undoped_carriers_of_each_sign_per_cm3": {"900 K": 3100000000000000.0}, "fermi_level_above_the_conduction_band_bottom_eV": {"300 K": [-0.07, 0.0, 0.11, null], "600 K": [-0.19, -0.07, 0.1, null], "900 K": [-0.33, -0.15, 0.06, 0.48]}, "conductivity_mass_in_electron_masses": {"300 K": [0.38, 0.39, 0.43, null], "600 K": [0.42, 0.42, 0.46, null], "900 K": [0.46, 0.46, 0.5, 0.85]}, "seebeck_mass_in_electron_masses": {"300 K": [0.64, 0.63, 0.55, null], "600 K": [0.57, 0.57, 0.53, null], "900 K": [0.54, 0.54, 0.52, 0.55]}, "highest_power_factor_over_relaxation_time_1e10_W_per_m_K2_s": {"300 K": 5.0, "600 K": 11, "900 K": 16}, "doping_at_that_power_factor_per_cm3": {"300 K": 3e+19, "600 K": 6e+19, "900 K": 1e+20}, "seebeck_coefficient_at_that_power_factor_microvolt_per_K": {"300 K": -157, "600 K": -163, "900 K": -164}, "gap_of_these_bands_eV": 1.75}, "ground_state": {"method": "r²SCAN", "program": "dft", "energy_above_hull_meV_per_atom": 11, "magnetic_order": "none"}, "notes_on_the_results": {"notes": ["The bands have a gap of 1.75 eV, against a gap of 1.75 eV without spin–orbit coupling.", "Within 0.3 eV of their bottom, the conduction bands have minima at a point near k = (0, 0, 0.23) (2 valleys). Here k is in the reciprocal axes of the conventional cell. Valleys with a barrier of under 15 meV between them count as one. Where two bands cross, the interpolation can make the crossing look like a valley.", "The sums count the calculated bands' states within 1.2 eV of the band edges, with BoltzTraP2's limit on the Fermi function's argument (fd._FD_XMAX) set to 60. For the second set, our script finds the mean squared velocity at each energy in bins of 0.005 meV, on up to eight randomly shifted k-meshes.", "BoltzTraP2 interpolated the bands from 178 k-points that symmetry leaves distinct, and misses further points near the edges by about 1 meV. The crystal's lattice planes lie up to 9.3 Å apart, so each k-point near a band edge was put on a line of 16 across the zone, at right angles to those planes. As a check, the sums were repeated with lines of half as many, and with a Fourier series that is smoother from one line to the next, each time with other random shifts. That changes the given tables of Seebeck coefficients and conductivities by 5% or less, with a coefficient's size taken as at least 86 μV/K and at most 500. Any that it changes by over 5%, or doesn't give, is null, as is an axis's coefficient wherever its conductivity is. So is any mass or power factor that rests on one, or itself changes by over 10%, or whose best doping isn't settled.", "The undoped values hang on the gap, and the coefficient above all on the assumption that electrons and holes have the same relaxation time. At 900 K they hold only for a perfect crystal, since a real one's defects can outnumber so few carriers. At 300 and 600 K so few carriers cross the gap that they aren't given.", "A Seebeck coefficient is also null where the Fermi level would lie over 0.5 eV beyond the gap, which wasn't calculated.", "The remaining notes are on the crystal's structure and ground state.", "Its volume ends 5% larger than in the measured structure from which it began, which is beyond the usual error."]}, "run_times": {"this_property": ["r²SCAN+SOC single point with band energies, 4 runs (18 atoms, 3×3×3 k-mesh): from 32 s (bands at 20 k-points) to 66 s (bands at 80 k-points) on 16 vCPUs, summing to 3.4 min.", "r²SCAN+SOC single point with band energies (18 atoms, 3×3×3 k-mesh, bands at 102 k-points): 2.6 min on 16 vCPUs (Intel Xeon).", "BoltzTraP2, band interpolation and Boltzmann transport, 3 runs (18 atoms, 32 bands): from 38 s to 42 s (both of those: 178 irreducible k-points) on 4 vCPUs (AMD EPYC), summing to 2.0 min.", "BoltzTraP2, band interpolation and search for valleys (18 atoms, 32 bands, 82 irreducible k-points): 4 s on 4 vCPUs (AMD EPYC).", "Together these used 1.7 vCPU-hours."]}}